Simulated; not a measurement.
{"formula": "ZrCu2Al5", "space_group": "I4/mmm", "property": "electric field gradients and quadrupole couplings", "method": {"name": "r²SCAN", "program": "dft", "known_error": "In our tests on 74 crystals, 83 quadrupole couplings of various elements lay typically 10% from the measured ones, and within 25% four times in five, though small ones can be far off."}, "notes": ["The gradients are for atoms at rest. Vzz is the tensor's principal value of largest size. A coupling is the size of eQVzz/h, for the isotope's tabulated quadrupole moment Q (Stone, IAEA, INDC(NDS)-0833, 2021). A site's number counts its element's sites in the structure's order."], "caution": "Some of these results are doubtful; see the notes after them.", "values": {"sites": {"Zr": {"Vzz_1e21_V_per_m2": -0.18, "asymmetry": 0.0, "isotope": "91Zr", "quadrupole_coupling_size_MHz": 0.762, "highest_NQR_line_MHz": 0.229}, "Cu": {"Vzz_1e21_V_per_m2": 0.77, "asymmetry": 0.0, "Vzz_axis": "along c", "isotope": "63Cu", "quadrupole_coupling_size_MHz": 4.09, "highest_NQR_line_MHz": 2.04}, "Al1": {"Vzz_1e21_V_per_m2": 3.18, "asymmetry": 0.0, "isotope": "27Al", "quadrupole_coupling_size_MHz": 11.3, "highest_NQR_line_MHz": 3.38}, "Al2": {"Vzz_1e21_V_per_m2": 1.18, "asymmetry": 0.42, "isotope": "27Al", "quadrupole_coupling_size_MHz": 4.2, "highest_NQR_line_MHz": 1.22}}}, "structure": {"cell": {"a": 4.077, "c": 14.454}, "sites": [["Zr", "2a", 0, 0, 0], ["Cu", "4e", 0, 0, 0.2434], ["Al", "2b", 0, 0, 0.5], ["Al", "8g", 0, 0.5, 0.1442]], "relaxed_in": "r²SCAN", "starting_structure": "a calculated one, made by putting other elements into a structure from the Materials Project or the Crystallography Open Database and relaxing it with the learned potential PET-OMat"}, "ground_state": {"method": "r²SCAN", "program": "dft", "energy_above_hull_meV_per_atom": 19, "magnetic_order": "none"}, "notes_on_the_results": {"notes": ["By Löwdin's projections, Cu's d orbitals hold 9.70 electrons, and dxy + dx²−y² − (dxz + dyz)/2 − dz² is +0.01, with z along the axis of Vzz. These counts move charge from anions to cations, so they compare only between sites with like neighbours, and to about 0.03 electron. A positive imbalance makes Vzz more positive, but uneven p orbitals, which aren't counted, often outweigh it.", "At Zr, Al1 and Al2, a coarser mesh of k-points may change the gradient by up to a quarter, or by 0.04 × 10²¹ V/m² where it is small."]}, "run_times": {"this_property": ["r²SCAN single point with electric field gradients (8 atoms, 3,200 k-points): 7 s on 16 vCPUs (AMD EPYC).", "r²SCAN single point with electric field gradients (8 atoms, 1,728 k-points): 16 s on 4 vCPUs (AMD EPYC).", "r²SCAN single point (8 atoms, 800 k-points): 15 s on 4 vCPUs (AMD EPYC).", "Together these used 3.9 vCPU-minutes."]}}